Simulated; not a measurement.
{"formula": "Tm2S3", "space_group": "Ia-3", "property": "relaxed structure and ground state", "method": {"name": "B3LYP", "program": "our DFT code", "in_general": "The crystal is relaxed with density functional theory in our DFT code, a plane-wave PAW code, using B3LYP, a hybrid functional that was fitted to molecules, with a fifth of exact exchange, with spin. DFT starts from a learned potential's guess (PET-MAD or PET-OMat) where that lies near the starting structure, and from the starting structure too where the guess goes far. A few collinear magnetic orders are tried wherever a moment survives, and the relaxation keeps the starting symmetry unless such an order lowers it. All this is at 0 K, for perfectly ordered crystals, without zero-point energy, spin–orbit coupling, a Hubbard U or long-range dispersion forces. Here r²SCAN relaxes each crystal first and searches its magnetic orders. B3LYP then relaxes it again on a coarser k-mesh, and its energy is corrected to the usual mesh by the change that r²SCAN shows between the two. In HSE06, where we tested it, that leaves an error of about 2 meV per atom in an insulator, and up to 20 in a metal. Where both functionals give a crystal no moments and a gap of over 0.15 eV, and r²SCAN shows that the coarser mesh displaces its structure, that is corrected in the same way.", "caveats": ["Tm's empty 4f level may really lie below the conduction band, and narrow the gap.", "Holding 4f in the core can leave false steps in formation energy against La and Lu, which keep it in the valence. We haven't measured them in B3LYP. A frozen 4f shell overstates the lanthanides' contraction. In our r²SCAN tests against measured cells, insulators' volumes were typically 2% too large with Pr or Nd and 1 to 2% too small with Dy to Tm, against 0.5% too large with Y, La or Lu.", "Our PAW files hold the 4f electrons of Tm in the core, as those of a trivalent ion, so its 4f moments and levels are left out unless a method treats that shell by name."]}, "notes": ["Tm is calculated as trivalent, with its 4f electrons held in the core, so their moment and levels are left out. Its PAW file is pslibrary's, regenerated by Quantum ESPRESSO 7.5's atomic code with an added f projector that was set by agreement with VASP."], "structure": {"cell": {"a": 12.649}, "sites": [["Tm", "8a", 0, 0, 0], ["Tm", "24d", 0.2963, 0, 0.25], ["S", "48e", 0.0904, 0.1424, 0.6335]], "relaxed_in": "B3LYP", "starting_structure": "a measured one from the Crystallography Open Database", "before_relaxation": {"space_group": "Ia-3", "cell": {"a": 12.489}, "sites": [["Tm", "8a", 0, 0, 0], ["Tm", "24d", 0.2978, 0, 0.25], ["S", "48e", 0.0891, 0.1438, 0.6334]]}}, "values": {"volume_Å3_per_atom": 25.3, "density_g_per_cm3": 5.7, "formation_energy_eV_per_atom": -2.411, "band_gap_eV": 3.71, "least_direct_gap_eV": 3.71, "magnetic_order_without_4f_moments": "none"}, "measured": ["Measured at an unlisted temperature: a = 12.489 Å (Zhurnal Neorganicheskoi Khimii 35, 869, 1990; COD 1537163). The relaxed volume is 3.9% larger. In the measured cell, the relaxed fractional coordinates put every atom within 0.03 Å of its measured place."], "notes_on_the_results": {"notes": ["Relaxed Tm₂S₃: space group Ia-3, 40 atoms in the primitive cell, 25.30 Å³ per atom, 5.70 g/cm³", "Neighbours: Tm1 has 6 S at 2.72 Å [TmS₆ octahedron, angles 83 to 97°]. Tm2 has 6 S (2 at 2.72, 2 at 2.73 and 2 at 2.74 Å). S has 4 Tm (2 at 2.72, 1 at 2.73 and 1 at 2.74 Å).", "Formation energy: −2.411 eV per atom, from hcp Tm (space group P6_3/mmc, with weak ferrimagnetic 5d moments in B3LYP) and orthorhombic S₈ (space group Fddd).", "Holding 4f in the core can leave false steps in formation energy against La and Lu, which keep it in the valence. We haven't measured them in B3LYP. A frozen 4f shell overstates the lanthanides' contraction. In our r²SCAN tests against measured cells, insulators' volumes were typically 2% too large with Pr or Nd and 1 to 2% too small with Dy to Tm, against 0.5% too large with Y, La or Lu. Tm's empty 4f level may really lie below the conduction band, and narrow the gap.", "Magnetism: no moments. Tm's 4f moment is left out, since its 4f electrons are held in the core.", "r²SCAN had relaxed the crystal to 24.34 Å³ per atom.", "Band gap (B3LYP): 3.71 eV, direct, at Γ. On this structure r²SCAN's gap is 2.73 eV, and direct."]}, "run_times": {"this_calculation": ["The learned potential PET-OMat, first guess at the structure, which DFT may not use (40 atoms): 7 s on 4 vCPUs (Intel Xeon).", "Our DFT code, r²SCAN single point, 3 runs (40 atoms): from 9 s to 17 s (both of those: 4×4×4 k-mesh) on 16 vCPUs (AMD EPYC), summing to 42 s.", "Our DFT code, r²SCAN single point (40 atoms, 2×2×2 k-mesh): 10 s on 4 vCPUs (AMD EPYC).", "Our DFT code, r²SCAN relaxation (40 atoms, 3×3×3 k-mesh, 4 steps): 17 s on 16 vCPUs (AMD EPYC).", "Our DFT code, B3LYP relaxation (40 atoms, 2×2×2 k-mesh, 5 steps): 5.2 min on 32 vCPUs (AMD EPYC).", "Our DFT code, r²SCAN single point with band energies, 2 runs (40 atoms, 3×3×3 k-mesh): 9 s (bands at 2 k-points) and 12 s (bands at 8 k-points) on 16 vCPUs (Intel Xeon).", "Our DFT code, B3LYP single point (40 atoms, 3×3×3 k-mesh): 2.1 min on 32 vCPUs (AMD EPYC).", "Together these used 4.3 vCPU-hours."]}}